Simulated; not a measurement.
{"material": "amorphous SiO₂/largely crystalline HfO₂ with an oxide layer of 50% Be and 50% Cs", "family": "dipole layers between amorphous silica and largely crystalline hafnia", "design": {"dopant": "Cs", "codopant": "Be", "share": 50}, "added_cations_1e14_per_cm2": {"Be": 3.63, "Cs": 3.63}, "method": "Learned potentials made this structure. NEP89 quenched the two films, and PET-MAD relaxed them, and then, with every mass set to 25 u, melted the middle of the stack at 5000 K, held it at 3200 K for 4.5 ps, cooled it to 1400 K in 9 ps and then to 100 K, and relaxed it. r²SCAN at 500 eV (PAW, Γ point, dipole correction) then relaxed it for up to 12 steps, towards 0.12 eV/Å. Atoms tagged 0 stayed where the potentials put them, and those tagged 2 moved as one body. The undoped stacks' and crystalline oxides' values were calculated beforehand in the DFT code, with the same PAW files. A threshold shift is the vacuum step of a blank, which is the same stack with a layer of HfO₂, less this stack's.", "check_against_measurements": "This method missed its check: for six elements, differences between mean shifts were 0.32 V off, where 0.25 was allowed and predicting no change gives 0.44. That supports a large change's direction, and not its size. The other quantities are unchecked. No measured shift was compared for Be. No measured shift was compared for Cs.", "limits": "There is no silicon channel, gate metal or fixed charge, and the layer was put at the interface by hand. The potentials have no explicit long-range electrostatics. PET-MAD's energies favour large dipoles more than r²SCAN's do, so it probably exaggerates differences between layers. The slab's free faces can set its gap. The melt's height is fixed by an assumed volume for each oxide, which the added thickness mostly repeats.", "note": "This is one small glass. Its step scatters from glass to glass by 0.6 to 1.2 V, depending on the layer, so only the mean of many is a prediction. A state's shares are as the DFT code divides it among the atoms, and another division would give other shares.", "zero_of_the_shifts": "The blank only adds HfO₂ to HfO₂, which should shift nothing, yet its vacuum step lies 0.26 ± 0.05 V from that of the stack with no layer, for an unknown cause. So the zero of these shifts is unsure by about that much, and those from the blank were mostly more negative than the measured ones.", "threshold_shift_of_all_cells_V": {"mean": -1.373, "standard_error": 0.101, "cells": 124, "mean_from_the_stack_with_no_layer": -1.105}, "r2SCAN": {"vacuum_step_hafnia_less_silica_eV": -0.747, "slab_gap_eV": 4.331, "highest_filled_state_shares": {"O": 0.95, "Si": 0.0, "Hf": 0.05, "Cs": 0.0, "Be": 0.0}, "lowest_empty_state_shares": {"O": 0.4, "Si": 0.0, "Hf": 0.6, "Cs": 0.0, "Be": 0.0}, "threshold_shift_V": -0.649, "largest_force_left_eV_per_angstrom": 0.088, "dopants": {"Be": {"effective_coordination_number": 2.97, "oxygen_bond_angstrom": 1.558, "share_of_its_oxygens_on_Si": 0.33, "share_of_its_oxygens_on_Hf": 0.75}, "Cs": {"effective_coordination_number": 7.91, "oxygen_bond_angstrom": 3.217, "share_of_its_oxygens_on_Si": 0.61, "share_of_its_oxygens_on_Hf": 0.46}}, "Si_O_Si_bridges": 46, "oxygens_on_one_Si": 5, "O_O_bonds": 0}, "structure_from_the_learned_potentials": {"cell_angstrom": [10.5, 10.5, 29.0], "elements": "O O Si O Si O O O O O Si Si O O O O O O O Si O O Si O O O O O Si O O O O Si O Si O Si O O Si O O O Si O O O Si O Si Si Si Si Si O O O O O O O O O Si Si Si Si O Si O Si O O O Hf O O O O O O O Hf Hf O O O O O Hf Hf O O O O O O Hf Hf O O Hf O Hf O O Hf Hf O Hf Hf O O Hf O Hf O O Hf O O O O O O Hf O Hf O O Hf O O O Hf O Hf Hf O O Hf Hf O Cs Be O Be Be O Be Cs O Cs Cs O O O", "tags": "11101100100001111100010011001010101110101001101101000000001100000111111121221212111222211121221111211111122112211222122221212222112211121122211211111111111111", "positions_angstrom": [[1.841, 3.705, 12.273], [10.318, 4.821, 9.705], [2.318, 0.556, 9.537], [2.556, 7.418, 8.775], [2.423, 3.198, 10.823], [5.981, 2.189, 12.411], [2.048, 0.667, 7.948], [3.734, 3.728, 6.014], [1.558, 9.623, 9.897], [0.396, 8.59, 7.73], [4.088, 7.032, 8.424], [5.14, 9.681, 6.895], [4.251, 5.845, 7.337], [3.95, 2.779, 11.134], [4.774, 7.977, 12.104], [7.855, 4.041, 12.548], [0.208, 7.412, 10.071], [0.633, 5.944, 12.158], [7.866, 5.01, 7.625], [4.957, 4.532, 6.699], [5.914, 10.472, 8.097], [8.235, 0.014, 9.368], [1.022, 4.642, 8.588], [4.654, 8.32, 7.634], [6.135, 1.549, 10.018], [6.387, 8.938, 10.286], [7.579, 8.41, 7.926], [7.849, 2.363, 8.365], [7.555, 2.418, 12.479], [9.134, 9.117, 5.853], [8.307, 1.761, 13.75], [1.551, 3.405, 7.676], [7.152, 4.305, 9.991], [1.189, 8.236, 9.078], [5.007, 0.023, 12.004], [10.224, 6.046, 10.802], [7.064, 9.113, 12.881], [7.139, 3.821, 8.445], [3.362, 5.838, 12.176], [9.204, 5.132, 5.482], [1.965, 5.242, 12.846], [6.347, 9.361, 5.82], [3.873, 10.435, 6.222], [2.253, 4.446, 9.738], [5.862, 9.164, 11.823], [7.524, 7.031, 5.739], [6.038, 5.746, 11.886], [1.607, 1.842, 10.321], [2.306, 0.413, 6.364], [3.836, 0.589, 9.972], [7.704, 5.474, 6.077], [7.001, 9.549, 8.92], [0.225, 5.644, 5.87], [2.143, 3.384, 6.134], [7.676, 8.526, 6.3], [5.615, 3.677, 7.915], [6.231, 4.824, 5.67], [2.024, 1.841, 5.631], [4.703, 6.56, 9.837], [8.414, 1.912, 11.15], [0.423, 7.21, 5.414], [0.58, 5.734, 7.464], [1.295, 9.807, 5.698], [1.266, 4.502, 5.305], [0.193, 8.676, 6.138], [4.659, 6.506, 11.46], [7.42, 5.082, 11.37], [7.703, 1.497, 9.744], [8.657, 6.136, 11.236], [8.685, 1.139, 15.236], [7.786, 1.996, 16.292], [4.922, 1.425, 11.084], [9.14, 6.977, 21.86], [8.553, 10.334, 17.797], [7.39, 9.73, 23.634], [5.643, 8.441, 23.254], [3.763, 0.56, 20.063], [2.144, 4.457, 21.67], [5.94, 8.703, 17.972], [3.894, 2.047, 23.692], [7.403, 5.628, 20.08], [2.403, 1.748, 16.471], [2.006, 5.079, 17.395], [9.146, 3.198, 23.258], [0.392, 0.613, 22.16], [5.648, 4.449, 21.674], [0.396, 2.047, 23.687], [5.541, 5.81, 17.875], [0.43, 0.402, 19.961], [7.111, 3.352, 19.022], [9.141, 8.442, 23.252], [9.435, 9.511, 19.516], [3.887, 9.731, 23.628], [7.391, 7.289, 23.68], [5.536, 1.022, 18.113], [1.669, 2.554, 19.082], [3.872, 5.714, 19.962], [9.394, 5.337, 17.855], [7.392, 5.858, 22.154], [7.557, 1.582, 18.23], [9.443, 2.42, 18.973], [4.107, 8.489, 19.827], [5.436, 10.008, 19.545], [10.255, 1.339, 15.449], [2.087, 9.181, 19.624], [3.889, 7.291, 23.68], [3.892, 4.486, 23.626], [2.294, 4.504, 19.253], [1.924, 8.776, 16.504], [0.388, 9.732, 23.625], [3.89, 5.86, 22.154], [7.684, 8.674, 16.977], [8.773, 7.837, 18.413], [7.396, 2.045, 23.695], [3.893, 0.613, 22.166], [0.394, 4.488, 23.621], [4.276, 7.289, 18.176], [5.646, 9.7, 21.675], [2.143, 6.979, 21.856], [5.646, 3.195, 23.261], [2.145, 1.727, 21.872], [2.934, 10.012, 17.906], [5.642, 6.973, 21.864], [2.228, 7.392, 18.593], [2.14, 9.703, 21.67], [9.144, 4.452, 21.671], [2.145, 3.199, 23.256], [5.645, 1.724, 21.879], [3.312, 1.598, 18.178], [8.108, 10.071, 15.213], [9.143, 1.728, 21.874], [7.394, 0.61, 22.167], [0.43, 5.372, 19.888], [0.496, 9.152, 17.945], [7.44, 7.708, 15.286], [2.141, 8.443, 23.249], [0.302, 8.137, 20.128], [5.638, 4.656, 19.464], [0.391, 5.862, 22.148], [7.397, 4.486, 23.628], [9.136, 9.702, 21.674], [8.94, 4.393, 19.47], [0.176, 6.877, 18.313], [0.392, 7.292, 23.676], [4.742, 0.559, 14.868], [0.328, 1.825, 19.259], [0.789, 7.029, 16.285], [1.264, 0.988, 15.693], [1.737, 5.781, 15.998], [1.97, 5.374, 14.45], [7.543, 8.879, 14.285], [9.354, 4.749, 15.06], [7.397, 0.22, 19.994], [10.499, 10.326, 12.438], [5.246, 5.559, 14.918], [3.65, 7.719, 16.336], [1.71, 10.096, 15.12], [4.094, 3.398, 18.819]]}, "structure_after_r2SCAN": {"cell_angstrom": [10.5, 10.5, 29.0], "elements": "O O Si O Si O O O O O Si Si O O O O O O O Si O O Si O O O O O Si O O O O Si O Si O Si O O Si O O O Si O O O Si O Si Si Si Si Si O O O O O O O O O Si Si Si Si O Si O Si O O O Hf O O O O O O O Hf Hf O O O O O Hf Hf O O O O O O Hf Hf O O Hf O Hf O O Hf Hf O Hf Hf O O Hf O Hf O O Hf O O O O O O Hf O Hf O O Hf O O O Hf O Hf Hf O O Hf Hf O Cs Be O Be Be O Be Cs O Cs Cs O O O", "tags": "11101100100001111100010011001010101110101001101101000000001100000111111121221212111222211121221111211111122112211222122221212222112211121122211211111111111111", "positions_angstrom": [[1.816, 3.715, 12.246], [10.293, 4.804, 9.677], [2.302, 0.56, 9.538], [2.556, 7.418, 8.775], [2.406, 3.2, 10.806], [5.967, 2.198, 12.359], [2.048, 0.667, 7.948], [3.734, 3.728, 6.014], [1.554, 9.62, 9.894], [0.396, 8.59, 7.73], [4.088, 7.032, 8.424], [5.14, 9.681, 6.895], [4.251, 5.845, 7.337], [3.935, 2.792, 11.108], [4.711, 8.002, 12.064], [7.826, 4.054, 12.525], [0.176, 7.413, 10.032], [0.606, 5.954, 12.087], [7.866, 5.01, 7.625], [4.957, 4.532, 6.699], [5.914, 10.472, 8.097], [8.226, 0.004, 9.393], [1.022, 4.642, 8.588], [4.654, 8.32, 7.634], [6.121, 1.544, 9.984], [6.321, 8.904, 10.221], [7.579, 8.41, 7.926], [7.849, 2.363, 8.365], [7.541, 2.433, 12.411], [9.134, 9.117, 5.853], [8.33, 1.701, 13.6], [1.551, 3.405, 7.676], [7.121, 4.323, 9.982], [1.189, 8.236, 9.078], [4.991, 0.031, 11.96], [10.187, 6.044, 10.75], [7.083, 9.098, 12.713], [7.139, 3.821, 8.445], [3.341, 5.836, 12.103], [9.204, 5.132, 5.482], [1.94, 5.268, 12.768], [6.347, 9.361, 5.82], [3.873, 10.435, 6.222], [2.24, 4.462, 9.734], [5.815, 9.164, 11.749], [7.524, 7.031, 5.739], [6.028, 5.785, 11.884], [1.588, 1.851, 10.3], [2.306, 0.413, 6.364], [3.823, 0.6, 9.956], [7.704, 5.474, 6.077], [7.001, 9.549, 8.92], [0.225, 5.644, 5.87], [2.143, 3.384, 6.134], [7.676, 8.526, 6.3], [5.615, 3.677, 7.915], [6.231, 4.824, 5.67], [2.024, 1.841, 5.631], [4.718, 6.554, 9.82], [8.412, 1.97, 11.085], [0.423, 7.21, 5.414], [0.58, 5.734, 7.464], [1.295, 9.807, 5.698], [1.266, 4.502, 5.305], [0.193, 8.676, 6.138], [4.646, 6.522, 11.438], [7.395, 5.104, 11.356], [7.688, 1.496, 9.723], [8.627, 6.156, 11.191], [8.546, 1.113, 15.12], [7.504, 1.989, 16.019], [4.914, 1.445, 11.061], [8.82, 7.172, 21.56], [8.2, 10.448, 17.578], [7.07, 9.925, 23.334], [5.322, 8.636, 22.954], [3.44, 0.746, 19.764], [1.824, 4.652, 21.37], [5.614, 8.872, 17.709], [3.574, 2.242, 23.393], [7.091, 5.798, 19.784], [2.267, 1.959, 16.106], [1.72, 5.289, 17.209], [8.826, 3.394, 22.958], [0.071, 0.808, 21.86], [5.328, 4.644, 21.374], [0.076, 2.242, 23.387], [5.245, 5.989, 17.606], [0.114, 0.58, 19.647], [6.799, 3.586, 18.587], [8.82, 8.637, 22.953], [9.141, 9.653, 19.248], [3.567, 9.926, 23.328], [7.071, 7.485, 23.381], [5.208, 1.209, 17.829], [1.349, 2.713, 18.751], [3.559, 5.908, 19.669], [9.118, 5.49, 17.553], [7.072, 6.053, 21.854], [7.242, 1.742, 17.978], [9.117, 2.592, 18.695], [3.78, 8.685, 19.547], [5.108, 10.189, 19.257], [10.078, 1.403, 15.468], [1.779, 9.381, 19.336], [3.569, 7.487, 23.38], [3.572, 4.682, 23.326], [1.983, 4.643, 19.036], [1.624, 8.929, 16.228], [0.067, 9.928, 23.325], [3.57, 6.056, 21.854], [7.386, 8.746, 16.774], [8.48, 7.947, 18.201], [7.076, 2.24, 23.395], [3.572, 0.808, 21.866], [0.073, 4.683, 23.322], [3.963, 7.452, 17.906], [5.326, 9.895, 21.376], [1.822, 7.175, 21.556], [5.326, 3.391, 22.961], [1.824, 1.923, 21.572], [2.581, 10.229, 17.608], [5.321, 7.169, 21.564], [1.927, 7.616, 18.288], [1.819, 9.898, 21.37], [8.824, 4.648, 21.371], [1.825, 3.394, 22.956], [5.325, 1.919, 21.579], [3.041, 1.793, 17.875], [8.036, 10.033, 15.048], [8.822, 1.923, 21.574], [7.073, 0.806, 21.867], [0.112, 5.554, 19.614], [0.154, 9.287, 17.64], [7.133, 7.733, 15.125], [1.821, 8.639, 22.95], [0.021, 8.315, 19.853], [5.335, 4.832, 19.182], [0.071, 6.058, 21.848], [7.076, 4.681, 23.329], [8.816, 9.898, 21.374], [8.627, 4.575, 19.164], [-0.095, 7.034, 18.019], [0.072, 7.487, 23.376], [4.576, 0.407, 14.786], [0.01, 1.983, 18.926], [0.529, 7.173, 15.984], [1.116, 1.13, 15.439], [1.573, 5.986, 15.798], [1.929, 5.451, 14.353], [7.434, 8.86, 14.144], [9.518, 4.451, 14.962], [7.05, 0.454, 19.72], [10.232, 10.042, 12.281], [5.191, 5.25, 14.841], [3.342, 7.856, 16.063], [1.497, 10.241, 14.822], [3.785, 3.573, 18.586]]}, "run_times": ["melt and quench of 2 cells with the learned potential PET-MAD, 64 runs (158 atoms): 2,095 to 4,221 s each on 4 vCPUs (AMD EPYC, Intel Xeon).", "r²SCAN relaxation, 125 runs (158 atoms): 93 to 1,151 s each on 16 vCPUs (AMD EPYC, Intel Xeon).", "HSE06 single point, 4 runs (158 atoms): 336 to 896 s each on 16 vCPUs (AMD EPYC, Intel Xeon)."]}